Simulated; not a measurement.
{"formula": "YRhGaAl4", "space_group": "P4/mmm", "property": "orbital make-up of the electronic states", "method": {"name": "r²SCAN, with Löwdin's projections of the states", "program": "our DFT code", "known_error": "In our tests on 61 crystals, our DFT code and VASP agreed within 0.05 eV on a centre and 1 point on a share nine times in ten, but another choice of orbitals often changes a share by 10 to 60% of itself, and typically moves a centre by 0.1 eV, or by 0.3 for an early metal's d and 0.7 for a metal's p."}, "notes": ["Our DFT code projects the states on free atoms' orbitals, made orthogonal by Löwdin's method, and our own script averages over energy, so counts and shares are approximate.", "A shell's centre is the mean energy of the middle 80% of its filled states, over all its element's atoms, and its marks are the means around their 10% and 90% points. Its count includes its share of the bonds, so a formally empty shell has one too.", "Energies are from the Fermi level, and states are counted down to −12 eV, or −17 for Y 4d, Ga 4s, Ga 4p and Al 3p. A shell may have gaps between its marks, so its centre is a mean and needn't be a level. Weight in a distant band can pull a mark far out, and the centre too.", "Densities of states are of both spins, and are converged to about 5%, except beside narrow peaks and in dips. Those at the Fermi level are averaged over about 0.1 eV, so beside a steep edge they take in its tail.", "The rest of the states lies in shells that aren't named, such as most elements' outer s, or in no orbital, as between the atoms. Most metals' empty p shells aren't projected on, so their neighbours' counts and shares take in part of that weight.", "The d shell of Y is wide enough to take in part of the neighbours' states, so its weight in the filled states and at the Fermi level can be too high."], "structure": {"cell": {"a": 4.257, "c": 6.908}, "sites": [["Y", "1a", 0, 0, 0], ["Rh", "1b", 0, 0, 0.5], ["Ga", "1c", 0.5, 0.5, 0], ["Al", "4i", 0, 0.5, 0.3064]], "relaxed_in": "r²SCAN", "starting_structure": "a calculated one from the Open Quantum Materials Database"}, "values": {"filled_shells": {"Y 4d": {"electrons_per_atom": 2.6, "centre_eV": -2.68, "lower_mark_eV": -6.4, "upper_mark_eV": -0.6}, "Rh 4d": {"electrons_per_atom": 8.5, "centre_eV": -3.69, "lower_mark_eV": -5.3, "upper_mark_eV": -1.9}, "Ga 4s": {"electrons_per_atom": 1.0, "centre_eV": -6.6, "lower_mark_eV": -8.9, "upper_mark_eV": -3.7}, "Ga 4p": {"electrons_per_atom": 2.2, "centre_eV": -3.07, "lower_mark_eV": -6.9, "upper_mark_eV": -1.1}, "Al 3p": {"electrons_per_atom": 2.0, "centre_eV": -3.66, "lower_mark_eV": -7.6, "upper_mark_eV": -0.9}}, "states_at_the_fermi_level_per_eV_per_atom": 0.25, "mean_states_per_eV_per_atom_in_ranges_from_the_fermi_level": {"−1.5 to 0 eV": 0.32, "−0.3 to 0 eV": 0.24, "0 to 0.3 eV": 0.24, "0 to 1.5 eV": 0.35}, "shares_at_the_fermi_level_percent": {"Al 3p": 44, "Y 4d": 23, "Rh 4d": 13, "Ga 4p": 10, "the rest": 9}, "states_at_the_fermi_level_per_eV_per_atom_of_its_element": {"Y 4d": 0.4, "Rh 4d": 0.22, "Ga 4s": 0.007, "Ga 4p": 0.18, "Al 3p": 0.19}}, "ground_state": {"method": "r²SCAN", "program": "our DFT code", "energy_above_hull_meV_per_atom": 43, "magnetic_order": "none"}, "notes_on_the_results": {"notes": ["Within 1.5 eV of the Fermi level the density of states, per eV and atom and averaged over about 0.1 eV, is highest (0.48) at the lower end of that range. Within 1.5 eV of the Fermi level it is lowest (0.23) at +0.30 eV."]}, "run_times": {"this_property": ["Our DFT code, r²SCAN single point with density of states (7 atoms, 320 k-points, 2,560-point k-mesh for the density of states): 27 s on 4 vCPUs (AMD EPYC)."]}}